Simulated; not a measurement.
{"formula": "VOF3", "space_group": "P2_1/c", "property": "refractive index and optical absorption", "method": {"name": "r²SCAN+rVV10 by independent particles, moved to HSE06's gap, without excitons, local fields, phonons or spin–orbit coupling", "program": "dft", "known_error": "In our tests on 54 crystals with direct gaps over 1.2 eV, it missed the refractive index measured below the gap by 3% on average, while Abbe numbers were about a quarter too high, and absorption near the edge was often only half the measured."}, "notes": ["Local fields would lower the index and the absorption most for light polarised perpendicular to its layers. In our tests on four layered semiconductors, that index less the one within the layers was 0.2 to 0.6 too high, so a large birefringence may be half the real one, and a small one many times too small or of the wrong sign.", "The onsets share the error of HSE06's gap. In our tests on 35 oxides of early transition metals to which it gave over 4 eV, HSE06's gap was always wider than the measured one, mostly an edge of absorption, by 1.0 eV on average.", "Coordinates of k are in the reciprocal axes of the conventional cell.", "The remaining notes are on the crystal's structure and ground state.", "In our tests on thirteen oxides of pentavalent V, the gap in r²SCAN was from 13% narrower than the measured one to 30% wider, and more often wider."], "structure": {"cell": {"a": 5.484, "b": 4.991, "c": 9.255, "beta": 91.19}, "sites": [["V", "4e", 0.1745, 0.0836, 0.3758], ["O", "4e", 0.3029, 0.1664, 0.9406], ["F", "4e", 0.0478, 0.2066, 0.2102], ["F", "4e", 0.1537, 0.6365, 0.0458], ["F", "4e", 0.4105, 0.6105, 0.8146]], "relaxed_in": "r²SCAN+rVV10", "starting_structure": "a measured one from the Crystallography Open Database"}, "values": {"refractive_index_at_long_wavelengths": 1.76, "electronic_permittivity": 3.09, "refractive_index_at_589_nm": 1.79, "refractive_index_at_589_nm_by_polarisation": {"at 42° from c": 1.68, "at 43° from a": 1.8, "along b": 1.89}, "birefringence_at_long_wavelengths": 0.193, "birefringence_at_589_nm": 0.207, "abbe_number": 34, "onset_of_direct_absorption_at_1_per_μm_eV": 5.44, "onset_above_band_gap_eV": 0.04, "onset_of_direct_absorption_at_10_per_μm_eV": 5.73, "direct_absorption_at_589_nm_per_μm": 0, "efficiency_of_an_ideal_solar_cell_0.5_μm_thick_by_direct_absorption_percent": 0.0}, "ground_state": {"method": "r²SCAN+rVV10", "program": "dft", "energy_above_hull_meV_per_atom": 0, "magnetic_order": "none"}, "notes_on_the_results": {"notes": ["Every transition is moved up by 1.61 eV, which makes the least direct gap 5.43 eV, as in HSE06. The band gap in HSE06 is 5.40 eV, and without phonons nothing is absorbed between the two.", "The transition across r²SCAN+rVV10's least direct gap, at a point near k = (0.5, 0.33, 0), is weak: its Kane energy 2|p|²/m is 0.02 eV, as a mean over polarisations. The first transition at that point whose mean Kane energy is 1 eV or more lies 1.75 eV higher.", "The polarisations' onsets lie close together: their spread, from where one reaches 1 per μm to where all do, is 0.04 eV.", "Up to 12 eV, the mean ε₂, smoothed, has peaks of 0.80 at 5.8 eV, 7.0 at 7.2 eV, 4.1 at 7.7 eV and 6.2 at 9.9 eV."]}, "run_times": {"this_property": ["HSE06 single point with band energies (20 atoms, 24 k-points, bands at 5 k-points): 1.7 min on 16 vCPUs (AMD EPYC).", "r²SCAN+rVV10 single point with independent-particle optics, 2 runs (20 atoms, 64 k-points): 31 s (1 k-point for the optics, 54 empty bands) and 6.3 min (77 empty bands) on 4 vCPUs (AMD EPYC).", "Together these used 55 vCPU-minutes."]}}